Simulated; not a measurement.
{"reaction": "SnH3(NMe2) → SnH2 + HNMe2", "what": "Reductive elimination of H–NMe2 from (dimethylamido)trihydridotin, in the gas", "ligands": {"NMe2": "dimethylamido"}, "about": "Each species is calculated as one uncharged molecule in vacuum, in its lowest form found, whatever its form in a real solid, liquid or vapour. Molecules are chosen to fill series, and some have never been made.", "series": ["Reductive elimination of H–NMe2 from MH3(NMe2), in the gas", "Reductive elimination of H–X from SnH3X, in the gas"], "method": {"program": "The DFT code, in Gaussian basis sets, with all electrons and scalar relativity (X2C).", "structures": "Shapes, conformers and spins were searched with the learned potential OrbMol-v2. The lowest few of each spin were then relaxed in PBE0-D3(BJ), which also gave the harmonic vibrations. That used x2c-TZVPPall on C and H, and the energies' basis on other atoms.", "energies": "Single points on those structures, each with a search for lower electronic states, in x2c-TZVPPall (quadruple zeta from K on) with added diffuse functions, and with no counterpoise correction. Open shells are unrestricted, and so is a singlet where that lowers it. Each species has the spin that is lowest in ωB97M-V, which is the main method. ωB97M(2) is a double hybrid.", "CCSD(T)": "On restricted Hartree–Fock orbitals, in x2c-TZVPPall, plus MP2's change on going to x2c-QZVPPall with added diffuse functions. Hf to Hg instead have cc-pwCVTZ-PP and cc-pwCVQZ-PP, with core potentials. The valence is correlated, with any shells just under it, and the rest is frozen. It isn't extrapolated to a complete basis.", "thermal_terms": "An ideal gas at 1 bar, of rigid rotors with PBE0-D3(BJ)'s unscaled harmonic vibrations. The entropy of modes under about 100 cm⁻¹ is damped by Grimme's formula. Only one conformer counts, so entropies and free energies of floppy molecules are rough. All the methods share these terms, and the spin–orbit shift.", "charges_and_bond_orders": "Intrinsic charges and spin populations come from the DFT code's own form of intrinsic atomic orbitals, and bond orders are Wiberg–Mayer indices in similar orbitals.", "spin_orbit_coupling": "Its shift is that of self-consistent two-component PBE0, in a triple-zeta basis with spin–orbit core potentials on heavy atoms. A light degenerate radical has its first-order lowering instead, and a free F, Cl or Br atom has its hydride's shift plus that lowering (an atom's from the DFT code's built-in PBE atom)."}, "check_against_measurements": "This reaction counts as unchecked, as the check had too few cases like it. On 16 measured enthalpies of reductive elimination (of H2, CH4, SiH4 or a halogen, mostly from groups 13 and 14), ωB97M-V is off by a mean of 11 kJ/mol (3.7%), and passes the marks that were set beforehand.", "check_of_the_search": "Of 139 random reactions that were searched again, with 2.5 times the effort and other random starts, 0 of 263 species and 2 of 32 saddles came out over 4 kJ/mol lower. The largest fall in a barrier was 41 kJ/mol (13%). The reaction enthalpies moved by a mean of 0.1 kJ/mol (0.04%). That leaves out 1 whose repeat hadn't ended.", "products_less_reactants": {"enthalpy_at_298_K_kJ_per_mol": {"ωB97M-V": 64.6, "PBE0-D3(BJ)": 67.1, "r²SCAN-D4": 73.8, "ωB97M(2)": 70.1, "CCSD(T)": 64.0}, "agreement": "The 5 values agree on its sign. They span 10 kJ/mol, or 15% of ωB97M-V's.", "its_parts_kJ_per_mol": {"ωB97M-V electronic energy": 61.1, "spin–orbit shift": -1.2, "PBE0-D3(BJ) zero-point energy": 2.1, "heating to 298 K": 2.6}, "PBE0-D3(BJ)_entropy_at_298_K_J_per_mol_K": 151, "ωB97M-V_Gibbs_energy_at_1_bar_kJ_per_mol": {"298 K": 20, "500 K": -11, "700 K": -40}, "D3(BJ)_dispersion's_part_of_PBE0's_value_kJ_per_mol": 9.5}, "barrier": {"path": "One step, in the reactant's spin, in which a hydrogen moves from the centre to the ligand, which leaves. No other mechanism was searched, and one may be faster.", "search": "It's the lowest found in 16 tries with the learned potential OrbMol-v2, refined in PBE0-D3(BJ). Only the potential's own saddle, which lies close by, was followed downhill to both sides.", "check_against_measurements": "This reaction counts as unchecked, as the check had too few cases like it. A check on 9 measured activation energies (of β-hydride elimination from alkyls of B, Al and Ga, and of the decay of SiH4, Si2H6 and GeH4) missed its marks, as only 5 gave a saddle in PBE0. With ωB97M-V added for such saddles, 9 of the same cases give one, and ωB97M-V is off by a mean of 10 kJ/mol (6.3%), and most on Si2H6, whose saddle lies under its products. Its changes between like molecules are 83% off, and too few are clear for a verdict.", "from_the_separate_reactants_to_the_saddle_without_tunnelling": {"enthalpy_at_298_K_kJ_per_mol": {"ωB97M-V": 189.0, "PBE0-D3(BJ)": 171.7, "r²SCAN-D4": 161.1, "ωB97M(2)": 187.8, "CCSD(T)": 180.7}, "agreement": "The 5 values agree on its sign. They span 28 kJ/mol, or 15% of ωB97M-V's.", "its_parts_kJ_per_mol": {"ωB97M-V electronic energy": 195.6, "spin–orbit shift": -0.2, "PBE0-D3(BJ) zero-point energy": -6.4, "heating to 298 K": 0.0}, "PBE0-D3(BJ)_entropy_at_298_K_J_per_mol_K": 2, "ωB97M-V_Gibbs_energy_at_1_bar_kJ_per_mol": {"298 K": 189, "500 K": 189, "700 K": 190}, "D3(BJ)_dispersion's_part_of_PBE0's_value_kJ_per_mol": -0.3}, "saddle_in_PBE0-D3(BJ)": {"imaginary_wavenumber_cm⁻¹": 1325, "breaking": [{"bond": "Sn–H", "length_Å": 1.774, "order": 0.72}, {"bond": "Sn–N", "length_Å": 2.168, "order": 0.79}], "forming": [{"bond": "N–H", "length_Å": 1.635, "order": 0.23}], "moving_hydrogen's_intrinsic_charge_e": 0.08, "centre's_intrinsic_charge_e": 0.49, "atoms_Å": "Sn 0.000 0.000 0.000; H 0.798 -0.414 -1.529; H -1.665 -0.261 0.375; H 0.798 0.172 1.521; C 1.910 -2.463 -0.274; N 0.712 -1.881 -0.810; C -0.252 -2.817 -1.318; H 1.725 -3.017 0.661; H 2.368 -3.156 -0.990; H 2.642 -1.682 -0.051; H 0.208 -3.510 -2.033; H -0.718 -3.415 -0.518; H -1.054 -2.286 -1.838"}}, "rates": {"method": "Transition-state theory for this one path, with no tunnelling or recrossing. It's capped where the step or its reverse would outrun the collisions of hard spheres 5 Å across. It's the forward rate alone, in the high-pressure limit, so a small molecule at a reactor's pressure can be far slower, and a surface far faster. The rates aren't checked against measurements, and an error of 10 kJ/mol changes one 8-fold at 300 °C. The methods share their entropies, whose error can be tenfold too, and isn't in the spread.", "200 °C": {"log10_of_the_rate_per_s": {"ωB97M-V": -7.9, "PBE0-D3(BJ)": -5.9, "r²SCAN-D4": -4.8, "ωB97M(2)": -7.7, "CCSD(T)": -6.9}, "spread_across_methods_in_powers_of_ten": 3.1, "in_ωB97M-V": {"set_by": "the saddle", "ΔH_kJ_per_mol": 188, "log10_of_the_prefactor_of_exp(−ΔH/RT)_per_s": 12.9}}, "300 °C": {"log10_of_the_rate_per_s": {"ωB97M-V": -4.2, "PBE0-D3(BJ)": -2.6, "r²SCAN-D4": -1.6, "ωB97M(2)": -4.1, "CCSD(T)": -3.4}, "spread_across_methods_in_powers_of_ten": 2.5, "in_ωB97M-V": {"set_by": "the saddle", "ΔH_kJ_per_mol": 188, "log10_of_the_prefactor_of_exp(−ΔH/RT)_per_s": 12.9}}, "400 °C": {"log10_of_the_rate_per_s": {"ωB97M-V": -1.6, "PBE0-D3(BJ)": -0.2, "r²SCAN-D4": 0.6, "ωB97M(2)": -1.5, "CCSD(T)": -0.9}, "spread_across_methods_in_powers_of_ten": 2.2, "in_ωB97M-V": {"set_by": "the saddle", "ΔH_kJ_per_mol": 187, "log10_of_the_prefactor_of_exp(−ΔH/RT)_per_s": 12.9}}}, "species": [{"species": "SnH3(NMe2)", "name": "(dimethylamido)trihydridotin", "formula": "C2H9NSn", "spin": "singlet", "starts_relaxed": {"by the learned potential": 16, "by DFT, until clearly higher": 1}, "in_PBE0-D3(BJ)": {"bonds_to_the_centre": [{"ligand": "H", "count": 2, "distances_Å": {"Sn–H": 1.707}, "bond_order": 0.94, "relaxed_force_constant_N_per_m": 221, "ligand's_intrinsic_charge_e": -0.14}, {"ligand": "H", "count": 1, "distances_Å": {"Sn–H": 1.721}, "bond_order": 0.9, "relaxed_force_constant_N_per_m": 207, "ligand's_intrinsic_charge_e": -0.17}, {"ligand": "NMe2", "count": 1, "distances_Å": {"Sn–N": 2.032}, "bond_order": 0.82, "relaxed_force_constant_N_per_m": 263, "ligand's_intrinsic_charge_e": -0.37}], "angles_degrees": {"H–Sn–H": [110, 113], "H–Sn–N": [106, 111]}, "centre's_charge_e": {"intrinsic": 0.82, "Bader": 1.59}, "dipole_moment_D": 0.37, "highest_filled_level_eV": -6.09, "orbital_gap_eV": 5.76, "zero_point_energy_kJ_per_mol": 266.3, "entropy_at_298_K_J_per_mol_K": 350, "strongest_harmonic_infrared_bands_[cm⁻¹,km/mol]": [[682, 188], [707, 140], [1886, 182], [1950, 265], [2942, 210]], "atoms_Å": "Sn 0.000 0.000 0.000; H -0.862 0.688 -1.303; H -1.073 -0.373 1.293; H 1.272 0.993 0.555; C 1.832 -2.340 0.123; N 0.882 -1.676 -0.737; C 0.020 -2.615 -1.414; H 1.364 -2.940 0.922; H 2.456 -3.024 -0.466; H 2.500 -1.616 0.595; H 0.620 -3.299 -2.028; H -0.580 -3.239 -0.730; H -0.668 -2.095 -2.085"}}, {"species": "SnH2", "name": "tin dihydride", "formula": "H2Sn", "spin": "singlet", "spins_tried": ["singlet", "triplet"], "starts_relaxed": {"by the learned potential": 18, "by DFT, until clearly higher": 6}, "in_PBE0-D3(BJ)": {"bonds_to_the_centre": [{"ligand": "H", "count": 2, "distances_Å": {"Sn–H": 1.774}, "bond_order": 0.97, "relaxed_force_constant_N_per_m": 176, "ligand's_intrinsic_charge_e": -0.16}], "angles_degrees": {"H–Sn–H": [91]}, "centre's_charge_e": {"intrinsic": 0.32, "Bader": 0.84}, "dipole_moment_D": 0.67, "highest_filled_level_eV": -6.62, "orbital_gap_eV": 3.63, "zero_point_energy_kJ_per_mol": 25.4, "entropy_at_298_K_J_per_mol_K": 230, "strongest_harmonic_infrared_bands_[cm⁻¹,km/mol]": [[786, 76], [1730, 846]], "atoms_Å": "Sn 0.000 0.000 0.000; H 1.169 0.105 -1.330; H 1.075 -1.102 0.882"}}, {"species": "HNMe2", "name": "dimethylamine", "formula": "C2H7N", "smiles": "CNC", "spin": "singlet"}], "run_times": ["search over shapes, conformers and spins, with the learned potential OrbMol-v2, 3 runs (3 to 13 atoms): 14 to 38 s each on 4 vCPUs (AMD EPYC).", "PBE0-D3(BJ) relaxations and vibrations, in the DFT code, 3 runs (3 to 13 atoms): 17 to 65 s each on 4 vCPUs (AMD EPYC).", "single points in four functionals, with PBE0's charges and bond orders, in the DFT code, 4 runs (3 to 13 atoms): 17 to 100 s each on 4 vCPUs (AMD EPYC).", "PBE0 single points without and with spin–orbit coupling, in the DFT code, 4 runs (3 to 13 atoms): 4 to 11 s each on 4 vCPUs (AMD EPYC).", "CCSD(T) in a triple-zeta basis, and MP2 in a quadruple-zeta one, in the DFT code, 2 runs (13 atoms): 45 to 49 s each on 16 vCPUs (AMD EPYC).", "CCSD(T) in a triple-zeta basis, and MP2 in a quadruple-zeta one, in the DFT code (3 atoms): 6 s on 4 vCPUs (AMD EPYC).", "CCSD(T) in a triple-zeta basis, and MP2 in a quadruple-zeta one, in the DFT code (10 atoms): 11 s on 8 vCPUs (AMD EPYC).", "search for the saddle point, with the learned potential OrbMol-v2 (13 atoms): 162 s on 4 vCPUs (AMD EPYC).", "PBE0-D3(BJ) saddle search and vibrations, in the DFT code (13 atoms): 114 s on 4 vCPUs (AMD EPYC)."]}